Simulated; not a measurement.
{"fragment": "CH3CHC", "formula": "C3H4", "face": "Ni(111)", "about": "Part of a network of reactions for the thermal atomic layer deposition of Ni on itself. The slab was cut from the crystal at rev-vdW-DF2's lattice (a = 3.497 Å), and is 6.1 Å thick, with its lowest 50% of atoms held. It's a magnet in rev-vdW-DF2, with up to 0.7 μB on an atom, and the learned potentials that proposed its structures take no spin. In rev-vdW-DF2's tests of this slab with Cl, CO and an adatom, a finer k-mesh than the energies' moved an energy of adsorption by up to 0.01 eV (0.8%), a wider cell (where the site was the same) by 0.007 eV (0.4%), and more held layers by 0.01 eV (0.6%), where the percentages are of those energies' mean size. r²SCAN+rVV10 makes the clean slab a stronger magnet than rev-vdW-DF2 does (0.81 μB an atom against 0.65), and can stand apart on it: counted from CH₄ and H₂, it puts a C atom 0.48 eV higher, against at most 0.13 on the pure metals without spin.", "method": "Plane-wave PAW DFT. rev-vdW-DF2 made the structures and vibrations, from starts that learned potentials proposed, and r²SCAN+rVV10, optB88-vdW and RPBE are single points on those structures. optB88-vdW is close kin to rev-vdW-DF2, so their agreement shows little, and RPBE has no dispersion, so it binds large fragments too weakly. A star marks what is adsorbed. Each fragment is alone in its cell on a clean face, where a film that grows is crowded and rough. Energies are electronic, with no zero-point energy unless they say so. The slab is Ni64, with its lowest 32 atoms held, in a cell of 0.85 nm² by 22.5 Å, with a dipole correction. Its k-mesh is 2×2 shifted for structures and 3×3 shifted for energies, which are extrapolated from a Gaussian smearing of 0.2 eV. Each energy had a search for lower electronic states. rev-vdW-DF2's also tested for a magnet, and the other methods have spin only where it found one. Free molecules and solids were relaxed in rev-vdW-DF2 too, in cells and meshes of their own, and each method has one cutoff for them and the slab. Atoms count as bonded within 1.22 times the sum of their covalent radii plus 0.1 Å, and hollows of different stacking aren't told apart. Wavenumbers are with the slab held still, so by the reduced mass the stretch of a bond to one of its atoms is too low, by up to about half where that atom is much the lighter.", "search": "The learned potential PET-MAD relaxed 112 starts, which were made by docking it at random sites. It then tried 64 changes to the lowest. Another learned potential relaxed 144 more starts. DFT relaxed 2 of the proposed structures.", "known_errors": ["Against 9 binding energies of H, O and small molecules on Ru, Rh and Ir, derived from measurements, the mean absolute error was 0.33 eV (29% of the mean size) in rev-vdW-DF2, 0.49 (43%) in r²SCAN+rVV10, 0.33 (29%) in optB88-vdW and 0.29 (25%) in RPBE. In rev-vdW-DF2, all of them were too strong. RPBE's error is mostly that of NH₃ and two alkanes, which it binds too weakly or not at all. In rev-vdW-DF2, 7 differences between them of over 0.2 eV (0.61 on average) were 25% off, and 100% had the right sign. So rev-vdW-DF2 missed our pass mark (0.2 eV and 25%, with differences under 50% off and 85% right in sign). Trends between faces are barely tested. No measured case had a halogen, a precursor or a large ligand, or was on Mo or a compound.", "A random 75 early fragments were searched again, about three times as hard and from another seed. In rev-vdW-DF2 that found a state over 0.1 eV lower (3% of a mean formation energy) in 6 of them, by at most 0.8 eV. The larger ones among them had had about 50 to 65 starts on PET-MAD, where later ones have 112."], "formation_energy_eV": {"reaction": "3 CH4(g) → CH3CHC* + 4 H2(g)", "rev-vdW-DF2": 2.43, "r²SCAN+rVV10": 2.79, "optB88-vdW": 2.43, "RPBE": 3.46, "range": "1.03 eV, 37% of their mean size (0.36 eV without RPBE)", "signs": "agree"}, "in_rev-vdW-DF2": {"bonded": "C to 3 Ni; C to 1 Ni", "bonds_to_the_slab_Å": {"C1–Ni(s)": [1.84, 1.85, 1.9], "C2–Ni(s)": [2.22]}, "own_bonds_Å": {"C1–C2": 1.38, "C2–H3": 1.1, "C2–C4": 1.5, "C4–H5": 1.1, "C4–H6": 1.1, "C4–H7": 1.1}, "bader_charge_e": -0.37, "bader_charges_e": {"C1": -0.44, "C2": -0.06, "H3": 0.05, "C4": 0.03, "H5": 0.02, "H6": 0.01, "H7": 0.02}, "work_function_eV": {"clean": 5.33, "with_it": 4.74}, "d_band_centre_of_the_bonded_atoms_when_clean_eV": -1.46, "moment_of_the_cell_μB": {"clean": 41.45, "with_it": 40.11}, "largest_move_of_a_slab_atom_Å": 0.15, "wavenumbers_cm-1": "92 103 192 237 257 371 475 559 758 909 996 1042 1215 1340 1390 1410 1446 2910 2969 2993 3005", "poses_and_their_eV_above_it_on_the_structures_mesh": [["C to 3 Ni; C to 1 Ni", 0.0], ["C to 3 Ni; C to 1 Ni", 0.04]], "structure_Å": "C1 0.00 0.00 1.24; C2 0.81 0.48 2.25; H3 0.56 1.47 2.67; C4 1.75 -0.35 3.08; H5 1.29 -0.54 4.07; H6 1.96 -1.32 2.60; H7 2.70 0.18 3.26; Ni(s) -1.25 0.72 0.07; Ni(s) -0.01 -1.43 0.08; Ni(s) 1.32 0.77 0.11"}, "run_times": ["a search for a fragment's poses with the learned potential PET-MAD (71 atoms): 309 s on 16 vCPUs (Intel Xeon).", "relaxations with a learned potential, and not DFT (71 atoms): 7 s on one shared H100.", "rev-vdW-DF2 relaxation of a slab, 3 runs (64 to 71 atoms): 78 to 539 s each on 16 vCPUs (AMD EPYC, Intel Xeon).", "rev-vdW-DF2 single point on a slab, with a search for lower electronic states, 3 runs (64 to 71 atoms): 145 to 303 s each on 16 vCPUs (AMD EPYC, Intel Xeon).", "r²SCAN+rVV10 single point on a slab, with a search for lower electronic states, 2 runs (64 to 71 atoms): 550 to 1,138 s each on 16 vCPUs (Intel Xeon).", "optB88-vdW single point on a slab, with a search for lower electronic states, 2 runs (64 to 71 atoms): 158 to 274 s each on 16 vCPUs (AMD EPYC, Intel Xeon).", "RPBE single point on a slab, with a search for lower electronic states, 2 runs (64 to 71 atoms): 190 to 316 s each on 16 vCPUs (Intel Xeon).", "rev-vdW-DF2 force constants of an adsorbate by finite differences in the DFT code, 2 runs (71 atoms): 395 to 650 s each on 16 vCPUs (AMD EPYC, Intel Xeon)."]}